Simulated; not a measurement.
{"formula": "C14H14CoN8O2", "space_group": "P2_1/c", "property": "dielectric response", "method": {"name": "r²SCAN+rVV10 finite displacements for the vibrations and the Born charges, by forces and Berry phases, and HSE06 perturbation theory for the electronic permittivity, at 0 K, in its magnetic order", "program": "dft", "known_error": "In our tests of this method on magnetic insulators in which HSE06 gave a value, most of them with a U, the electronic permittivity was typically 5% from the measured one (12 crystals, whose mean errors reached 10%), and the static one typically 7% (15, many measured at room temperature, whose mean errors reached 21%), but no tested crystal was molecular or hydrogen-bonded or was made of layers or chains."}, "notes": ["Perturbation theory here doesn't take r²SCAN with spin, so the electronic permittivity is HSE06's, on the same structure.", "Harmonic stretches of bonds to H lie several per cent above the real ones.", "Any group that turns in the real crystal, and would add to the static permittivity, is held here in one orientation.", "The indices and the reflectance, at normal incidence, hold well below the gap and above the vibrations, and the polarisability is by Clausius and Mossotti's relation. A single permittivity is a mean over directions, and the single index and the reflectance follow from the mean electronic permittivity. The principal indices are listed lowest first, and the birefringence is their spread.", "Tensors have x along a and y in the plane of a and b, and a Born tensor is that of the atom at its site's listed position, with a row for each direction of the field. An element's sites are numbered in the structure's order.", "The listed frequencies are harmonic, at Γ and transverse, with each degenerate set given once. Stability away from Γ wasn't calculated.", "The remaining notes are on the crystal's structure and ground state.", "r²SCAN makes azides too stable beside N₂. So an azide can seem stable though the real one would release energy by giving off N₂.", "Without a U, the gap in r²SCAN+rVV10 of a compound with moments on an open d shell can be several times too narrow.", "r²SCAN+rVV10 can choose the wrong magnetic order, or give one to a crystal that really has none."], "caution": "Some of these results are doubtful; see the notes after them.", "structure": {"cell": {"a": 11.478, "b": 8.32, "c": 7.804, "beta": 94.16}, "sites": [["Co", "2a", 0, 0, 0], ["C", "4e", 0.1237, 0.1761, 0.5202], ["C", "4e", 0.2035, 0.0583, 0.4837], ["C", "4e", 0.2436, 0.1242, 0.9321], ["C", "4e", 0.3069, 0.1028, 0.4143], ["C", "4e", 0.328, 0.2336, 0.8914], ["C", "4e", 0.3732, 0.6921, 0.909], ["C", "4e", 0.3929, 0.52, 0.8626], ["O", "4e", 0.4757, 0.021, 0.2831], ["N", "4e", 0.0552, 0.6008, 0.2771], ["N", "4e", 0.0813, 0.7223, 0.215], ["N", "4e", 0.1107, 0.661, 0.6445], ["N", "4e", 0.1412, 0.1677, 0.9915], ["H", "4e", 0.0423, 0.1434, 0.5729], ["H", "4e", 0.1831, 0.5664, 0.0057], ["H", "4e", 0.2561, -0.0037, 0.915], ["H", "4e", 0.2906, 0.7325, 0.8443], ["H", "4e", 0.3651, 0.7044, 0.047], ["H", "4e", 0.4078, 0.1917, 0.84], ["H", "4e", 0.4442, 0.7333, 0.3692]], "relaxed_in": "r²SCAN+rVV10", "starting_structure": "a measured one from the Crystallography Open Database"}, "values": {"static_permittivity": 4.06, "electronic_permittivity": 2.97, "ionic_permittivity": 1.09, "refractive_index": 1.72, "principal_refractive_indices": [1.526, 1.774, 1.853], "birefringence": 0.327, "reflectance_below_the_gap": 0.071, "electronic_polarisability_Å3_per_formula_unit": 35.2, "static_permittivity_tensor": [[3.52, 0, -0.14], [0, 4.86, 0], [-0.14, 0, 3.8]], "electronic_permittivity_tensor": [[2.95, 0, -0.35], [0, 3.43, 0], [-0.35, 0, 2.53]], "born_charges_e": [{"site": "Co", "mean": 2.48, "tensor": [[1.31, 0.13, -0.2], [-0.97, 3.22, 0.16], [0.15, -0.09, 2.92]]}, {"site": "C1", "mean": 0.16, "tensor": [[0.35, -0.17, -0.07], [0.33, -0.01, -0.07], [-0.11, 0.11, 0.15]]}, {"site": "C2", "mean": -0.09, "tensor": [[-0.27, 0.32, 0.07], [-0.21, 0.08, 0.12], [0.15, -0.08, -0.08]]}, {"site": "C3", "mean": 0.14, "tensor": [[-0.07, -0.15, 0.01], [0.18, 0.47, -0.04], [0.05, 0.1, 0.03]]}, {"site": "C4", "mean": -0.25, "tensor": [[-0.32, 0.61, 0.1], [0.41, -0.45, -0.14], [0.07, -0.19, 0.02]]}, {"site": "C5", "mean": -0.13, "tensor": [[0, 0.26, 0.04], [-0.21, -0.32, 0.09], [-0.05, -0.13, -0.08]]}, {"site": "C6", "mean": -0.31, "tensor": [[-0.18, 0.11, 0.03], [0.11, -0.69, -0.08], [0.07, -0.12, -0.06]]}, {"site": "C7", "mean": 1.51, "tensor": [[2.06, 0.45, -0.74], [0.6, 1.87, -0.02], [-0.64, 0.03, 0.6]]}, {"site": "O", "mean": -1.2, "tensor": [[-1.85, -0.05, 0.63], [0.28, -0.93, 0.04], [0.51, 0.08, -0.82]]}, {"site": "N1", "mean": -1.42, "tensor": [[-0.54, -0.41, 0.26], [-0.71, -2.5, 1.05], [0.5, 1.31, -1.23]]}, {"site": "N2", "mean": 1.41, "tensor": [[0.23, 0.95, -0.47], [1.3, 3.23, -1.63], [-0.84, -2.01, 0.78]]}, {"site": "N3", "mean": -1.42, "tensor": [[-0.58, 0.43, 0.16], [0.5, -2.46, -1.05], [0.25, -1.23, -1.23]]}, {"site": "N4", "mean": -0.41, "tensor": [[-0.29, -0.13, 0.07], [0.02, -0.48, -0.02], [-0.03, 0.07, -0.47]]}, {"site": "H1", "mean": 0.09, "tensor": [[-0.01, 0.01, 0.03], [-0.05, 0.14, 0.02], [0.05, -0.01, 0.15]]}, {"site": "H2", "mean": 0.11, "tensor": [[0.16, -0.01, 0.01], [-0.01, 0.01, 0.02], [-0.03, 0.02, 0.16]]}, {"site": "H3", "mean": 0.1, "tensor": [[0.13, 0.03, -0.01], [0.06, 0.02, -0.03], [0.03, -0.04, 0.16]]}, {"site": "H4", "mean": 0.07, "tensor": [[0.05, 0.04, -0.06], [0.01, 0.05, 0], [-0.05, -0.01, 0.12]]}, {"site": "H5", "mean": 0.07, "tensor": [[0.17, -0.05, 0.07], [-0.03, 0.06, 0.04], [0.03, 0.06, -0.02]]}, {"site": "H6", "mean": 0.19, "tensor": [[0.2, -0.09, -0.03], [-0.03, 0.19, 0.03], [-0.02, 0.06, 0.19]]}, {"site": "H7", "mean": 0.12, "tensor": [[0.1, -0.03, -0.01], [0.03, 0.1, 0.06], [0, 0.06, 0.15]]}], "infrared_active_frequencies_cm-1": [49, 54, 64, 73, 78, 92, 105, 114, 115, 119, 130, 141, 142, 154, 154, 166, 173, 173, 186, 189, 194, 204, 205, 220, 224, 235, 240, 258, 268, 274, 284, 301, 305, 386, 388, 406, 408, 444, 446, 481, 484, 601, 602, 604, 605, 623, 626, 635, 636, 677, 678, 758, 759, 765, 766, 839, 842, 890, 893, 964, 965, 998, 1000, 1009, 1010, 1029, 1030, 1033, 1036, 1081, 1081, 1107, 1113, 1128, 1129, 1225, 1225, 1271, 1276, 1313, 1318, 1340, 1341, 1358, 1363, 1377, 1378, 1432, 1433, 1449, 1456, 1465, 1466, 1515, 1516, 1584, 1585, 1632, 1633, 1711, 1719, 2117, 2128, 3029, 3032, 3098, 3099, 3149, 3150, 3180, 3181, 3193, 3193, 3196, 3196, 3219, 3220], "permittivity_that_each_adds": [0.0, 0.03, 0.0, 0.01, 0.01, 0.0, 0.06, 0.0, 0.03, 0.01, 0.02, 0.07, 0.01, 0.01, 0.01, 0.05, 0.02, 0.08, 0.06, 0.01, 0.03, 0.01, 0.01, 0.04, 0.02, 0.04, 0.03, 0.04, 0.03, 0.01, 0.01, 0.08, 0.07, 0.0, 0.0, 0.0, 0.0, 0.01, 0.0, 0.0, 0.0, 0.01, 0.01, 0.01, 0.0, 0.0, 0.0, 0.0, 0.0, 0.0, 0.0, 0.0, 0.0, 0.0, 0.0, 0.01, 0.0, 0.0, 0.0, 0.0, 0.0, 0.0, 0.0, 0.0, 0.0, 0.0, 0.0, 0.0, 0.0, 0.0, 0.0, 0.0, 0.0, 0.0, 0.0, 0.0, 0.0, 0.01, 0.01, 0.0, 0.0, 0.0, 0.0, 0.0, 0.0, 0.0, 0.0, 0.0, 0.0, 0.0, 0.0, 0.0, 0.0, 0.0, 0.0, 0.0, 0.0, 0.0, 0.0, 0.0, 0.02, 0.02, 0.04, 0.0, 0.0, 0.0, 0.0, 0.0, 0.0, 0.0, 0.0, 0.0, 0.0, 0.0, 0.0, 0.0, 0.0], "other_optical_frequencies_cm-1": [47, 60, 66, 74, 80, 88, 94, 99, 110, 114, 115, 125, 131, 146, 150, 154, 172, 175, 182, 186, 189, 212, 214, 221, 233, 243, 257, 258, 271, 305, 382, 387, 404, 408, 447, 448, 483, 487, 599, 602, 607, 608, 620, 623, 633, 634, 675, 676, 757, 758, 764, 766, 842, 846, 892, 896, 963, 964, 998, 998, 1008, 1010, 1028, 1029, 1033, 1038, 1081, 1082, 1107, 1108, 1127, 1127, 1229, 1230, 1271, 1276, 1313, 1317, 1342, 1342, 1356, 1362, 1376, 1377, 1433, 1433, 1451, 1457, 1466, 1468, 1516, 1516, 1584, 1585, 1632, 1633, 1706, 1715, 2072, 2160, 3029, 3032, 3099, 3100, 3149, 3149, 3180, 3181, 3193, 3193, 3196, 3196, 3219, 3219], "highest_polar_longitudinal_frequency_cm-1": 3220}, "ground_state": {"method": "r²SCAN+rVV10", "program": "dft", "energy_above_hull_meV_per_atom": 288, "magnetic_order": "antiferromagnetic"}, "notes_on_the_results": {"notes": ["Light that passes straight through the layers has indices of 1.590 and 1.853, which differ by 0.262.", "For a field straight across the layers the static permittivity is 3.50. Of the 1.09 that the ions add to the mean permittivity, 0.08 comes from the vibration at 301 cm⁻¹ (kinetic energy 76% N and 19% Co). The polar vibrations' mean frequency, weighted by what each adds and taken over inverse squares, is 190 cm⁻¹. That leaves out those under 105 cm⁻¹, which together add only 0.05.", "The lowest optical vibration's kinetic energy is 51% C, 21% N and 19% O, and the highest one's 92% H.", "The lowest vibration at Γ, at 47 cm⁻¹, is too near zero to tell whether the crystal would distort.", "Where the gap without exact exchange is narrow or closed, as it is here, HSE06's electronic permittivity can be far off.", "The structure's symmetry forbids piezoelectricity.", "For comparison, the crystal was relaxed again and calculated wholly in PBEsol, with a U of 3.32 eV on Co, without dispersion forces. Its volume there is 10.8% larger. Its gap on the k-mesh is then 1.57 eV. That gives a mean electronic permittivity of 3.03 and a static one of 4.24, with the lowest vibration at 35 cm⁻¹. That relaxation, and any run in PBEsol with phonons or Berry phases, count in this record's times, but not in its values."]}, "run_times": {"this_property": ["r²SCAN+rVV10 finite-difference Γ-point phonons with their ground state (78 atoms, 36 k-points, spin-polarised): 1.8 h on 16 vCPUs (AMD EPYC).", "r²SCAN+rVV10 single point with Berry-phase polarisation, 118 runs (78 atoms, 100 k-points, spin-polarised): 1.8 to 23 min each on 16 vCPUs, summing to 9.4 h.", "HSE06 single point (78 atoms, 12 k-points, spin-polarised): 4.2 min on 16 vCPUs (Intel Xeon).", "HSE06 DFPT permittivity and Born charges with their ground state (78 atoms, 12 k-points, further k-points of its own for the field's response, spin-polarised): 32 min on 32 vCPUs (Intel Xeon).", "PBEsol+U single point, 2 runs (78 atoms, 18 k-points, spin-polarised): 19 to 20 s each on 16 vCPUs (Intel Xeon).", "PBEsol+U search for the lowest filling of the orbitals (78 atoms, 4 k-points, spin-polarised, light settings): 12 s on 16 vCPUs (AMD EPYC).", "PBEsol+U relaxation, 3 runs (78 atoms, spin-polarised): from 12 s (12 k-points, 2 steps) to 2.8 min (18 k-points, 17 steps) on 16 vCPUs, summing to 3.6 min.", "PBEsol+U single point with band energies, 4 runs (78 atoms, 60 k-points, spin-polarised): from 65 s (bands at 115 k-points) to 95 s (bands at 62 k-points) on 16 vCPUs, summing to 5.3 min.", "PBEsol+U DFPT Γ-point phonons, permittivity and Born charges with their ground state (78 atoms, 24 k-points, 96-point k-mesh for the field's response in a reduced basis, spin-polarised): 6.3 h on 32 vCPUs (Intel Xeon).", "Together these used 402 vCPU-hours."]}}